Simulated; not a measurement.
{"formula": "La2MgCrO6", "space_group": "C2/m", "property": "magnetic ground state among collinear orders", "method": {"name": "r²SCAN+U (U = 1 eV on Cr)", "program": "dft", "known_error": "On oxides and halides with a U in our tests, it told rightly whether a magnet has a net moment or is an antiferromagnet in 158 of 184, missed measured ordered moments by 0.3 μB on average, and gave an order to 10 of 11 that really have none. Its competing phases and elements may have used one too. Put on one zero, their energies agreed within 0.13 meV per atom in nine of ten, but about one magnetic run in fifty ended in another state."}, "notes": ["The moments are spins alone, and a site's is that within a sphere whose radius is about 0.4 of its atom's shortest bond."], "caution": "Some of these results are doubtful; see the notes after them.", "values": {"magnetic_order": "antiferromagnetic", "kind_of_order_is_decided_in_this_method": true, "net_moment_μB_per_formula_unit": 0.0, "site_moments_μB": {"Cr": [1.65, -1.65]}, "list_of_orders": [{"order": "the ground state's order (spins opposed in none of the Cr–Cr pairs at 5.43 Å, 2/3 at 5.51 Å and all at 5.53 Å)", "energy_meV_per_magnetic_atom": -3.2}, {"order": "spins opposed in all of the Cr–Cr pairs at 5.43 Å, 1/3 at 5.51 Å and half at 5.53 Å", "energy_meV_per_magnetic_atom": -1.6}, {"order": "spins opposed in none of the Cr–Cr pairs at 5.43 Å, 1/3 at 5.51 Å and all at 5.53 Å", "energy_meV_per_magnetic_atom": -0.9}, {"order": "spins opposed in all of the Cr–Cr pairs at 5.43 Å, 2/3 at 5.51 Å and half at 5.53 Å", "energy_meV_per_magnetic_atom": -0.6}, {"order": "parallel spins", "energy_meV_per_magnetic_atom": 0}]}, "structure": {"cell": {"a": 9.568, "b": 5.434, "c": 5.515, "beta": 124.71}, "sites": [["La", "4i", 0.2502, 0, 0.7461], ["Mg", "2a", 0, 0, 0], ["Cr", "2d", 0, 0.5, 0.5], ["O", "4i", 0.2559, 0, 0.1812], ["O", "8j", 0.0397, 0.2575, 0.301]], "relaxed_in": "r²SCAN+U (U = 1 eV on Cr)", "starting_structure": "a calculated one from the Alexandria database"}, "ground_state": {"method": "r²SCAN+U", "program": "dft", "energy_above_hull_meV_per_atom": 0}, "notes_on_the_results": {"notes": ["By their coarse meshes of k-points, the list's energies can be several meV off.", "Spins are parallel out to 5.43 Å, and opposed in 2/3 of the Cr–Cr pairs at 5.51 Å and in all at 5.53 Å. The spins form alternating (100) layers, 3.9 Å apart.", "This is the lowest state found from seven collinear starts. The list's distances and energies, per Cr, are from rougher runs with fewer k-points, on the structure relaxed from parallel spins. With the full k-points, and relaxed only where that promised a gain, this state lies 3.2 meV per Cr below parallel spins. Relaxing this order promised next to no gain, so its structure is the one to which the parallel start relaxed. The list leaves out further states, from −0.3 up.", "The electrons with a U may settle in several states, and this is the lowest that a search found in this cell.", "In our tests on oxides of tetravalent or pentavalent Cr, so narrow a gap in r²SCAN with a U was typically a quarter of HSE06's. So it may be several times too narrow, though the only one that we could set against measurement was too wide."]}}